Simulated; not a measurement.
{"formula": "C28H24N2O4S4", "space_group": "P-1", "property": "relaxed structure and formation energy", "method": {"name": "r²SCAN+rVV10", "program": "dft", "known_error": "On molecular and organic crystals with hydrogen in our tests, none with a Hubbard U, it put 14 formation energies 0.1 eV per atom below their measured enthalpies, and made volumes 5% too small, on average. Its competing phases and elements may have used any of our builds. Put on one zero, their energies agreed within 0.13 meV per atom in nine of ten, but about one magnetic run in fifty ended in another state."}, "notes": ["The hull is built from a list of measured and predicted phases of these elements, in the same method. Most of those were relaxed by a learned potential and then loosely by DFT, which in a few left the potential's cell as it was.", "The formation energy leaves out zero-point energy, which matters with so much hydrogen.", "The cohesive energy is relative to free atoms, and not to free molecules.", "An organic compound can lie far above the hull and still keep, since its bonds change only over high barriers.", "The groups are judged by their atoms' distances, and leave out bonds to metals.", "A label such as C1 counts that element's sites, in the structure's order.", "The formation energy is relative to graphite, H₂ molecules, O₂ molecules, N₂ molecules and orthorhombic S₈.", "Our list of phases has no other structure of this formula, so none was compared."], "caution": "Some of these results are doubtful; see the notes after them.", "values": {"formation_energy_eV_per_atom": -0.13, "energy_above_hull_meV_per_atom": 189, "cohesive_energy_eV_per_atom": 5.05, "band_gap_eV": 1.22, "gap_is_direct": false, "least_direct_gap_eV": 1.43, "density_g_per_cm3": 1.56, "volume_Å3_per_atom": 9.95, "magnetic_order": "none", "covalent_groups_of_non_metals_per_formula_unit": {"C28H24N2O4S4": 1}, "dimensions_of_bonding": 0, "is_polar": false, "nearest_neighbours_Å": {"C–H": 1.08, "C–O": 1.21, "C–C": 1.37, "C–N": 1.4, "C–S": 1.7}, "neighbours": {"C1 and C7": "2 H at 1.10 Å (106 to 107° apart) and 2 C at 1.52 Å (C–C–C 112°)", "C2": "2 H at 1.09 Å (109° apart), 1 N at 1.45 Å and 1 C at 1.52 Å (N–C–C 112°)", "C3, C4, C12 and C14": "2 C at 1.37 to 1.47 Å (110 to 129° apart) and 1 S at 1.70 to 1.75 Å", "C5": "3 H at 1.09 Å and 1 C at 1.52 Å", "C6, C8 and C11": "1 H at 1.08 Å and 2 C at 1.38 to 1.40 Å (C–C–C 111 to 113°)", "C9 and C10": "1 O at 1.21 to 1.22 Å, 1 N at 1.40 to 1.41 Å and 1 C at 1.47 to 1.48 Å", "C13": "3 C (1 at 1.37, 1 at 1.40 and 1 at 1.48 Å)", "H1, H2, H3, H4, H5, H6, H7, H8, H9, H10, H11 and H12": "1 C at 1.08 to 1.10 Å", "O1 and O2": "1 C at 1.21 to 1.22 Å", "N": "3 C (1 at 1.40, 1 at 1.41 and 1 at 1.45 Å)", "S1 and S2": "2 C at 1.70 to 1.75 Å (91 to 92° apart)"}, "lowest_mixture_of_other_formulas": [{"formula": "C", "share_of_atoms": 0.419}, {"formula": "H2O", "space_group": "R-3", "share_of_atoms": 0.194, "formation_energy_eV_per_atom": -1.067, "structure_is_from": "the Materials Project"}, {"formula": "(NH4)2S5", "space_group": "P2_1/c", "share_of_atoms": 0.181, "formation_energy_eV_per_atom": -0.3, "structure_is_from": "the Materials Project"}, {"formula": "CH4", "space_group": "I-43m", "share_of_atoms": 0.161, "formation_energy_eV_per_atom": -0.258, "structure_is_from": "the Materials Project"}, {"formula": "(NH4)2S", "space_group": "Fm-3m", "share_of_atoms": 0.044, "formation_energy_eV_per_atom": -0.377, "structure_is_from": "OQMD"}], "energy_above_that_mixture_meV_per_atom": 189}, "measured": ["Measured at an unlisted temperature: a = 4.841 Å, b = 11.278 Å, c = 12.907 Å, α = 71.88°, β = 86.80° and γ = 86.93° (Chem.Commun., 2011; COD 7106985). The relaxed volume is 7.7% smaller. In the measured cell, the relaxed fractional coordinates put every atom but H within 0.09 Å of its measured place, and every H within 0.24 Å. A measured place of H is often rough, above all where it was found with X-rays, which hardly see H and put it too near the atom that it is bonded to.", "Measured: volume 10.78 Å³/atom (296 K, diffraction)."], "structure": {"cell": {"a": 4.697, "b": 11.044, "c": 12.534, "alpha": 72.19, "beta": 85.22, "gamma": 87.68}, "sites": [["C", "2i", 0.0111, 0.3776, 0.4249], ["C", "2i", 0.0487, 0.1821, 0.5935], ["C", "2i", 0.0714, 0.7366, 0.9275], ["C", "2i", 0.1308, 0.1742, 0.1332], ["C", "2i", 0.1718, 0.4812, 0.3333], ["C", "2i", 0.1969, 0.7364, 0.0237], ["C", "2i", 0.2107, 0.2867, 0.5031], ["C", "2i", 0.266, 0.1755, 0.2273], ["C", "2i", 0.3454, 0.9801, 0.651], ["C", "2i", 0.3554, 0.1194, 0.7575], ["C", "2i", 0.3925, 0.6364, 0.0597], ["C", "2i", 0.4156, 0.5566, 0.9931], ["C", "2i", 0.4486, 0.0703, 0.2618], ["C", "2i", 0.4526, 0.989, 0.1978], ["H", "2i", 0.0268, 0.55, 0.2814], ["H", "2i", 0.0731, 0.8738, 0.4446], ["H", "2i", 0.0971, 0.7767, 0.3537], ["H", "2i", 0.1187, 0.6765, 0.6128], ["H", "2i", 0.1404, 0.5788, 0.5259], ["H", "2i", 0.1424, 0.8054, 0.0678], ["H", "2i", 0.2295, 0.249, 0.2676], ["H", "2i", 0.3107, 0.5336, 0.369], ["H", "2i", 0.3098, 0.4407, 0.2778], ["H", "2i", 0.3352, 0.3399, 0.5436], ["H", "2i", 0.3646, 0.2423, 0.4552], ["H", "2i", 0.5149, 0.6236, 0.1319], ["O", "2i", 0.2715, 0.9335, 0.5822], ["O", "2i", 0.2984, 0.2129, 0.7875], ["N", "2i", 0.2403, 0.0945, 0.6665], ["S", "2i", 0.1968, 0.6092, 0.8829], ["S", "2i", 0.2355, 0.0415, 0.0906]], "relaxed_in": "r²SCAN+rVV10", "before_relaxation": {"source": "a measured one from the Crystallography Open Database", "space_group": "P-1", "cell": {"a": 4.841, "b": 11.278, "c": 12.907, "alpha": 71.88, "beta": 86.8, "gamma": 86.93}, "sites": [["C", "2i", 0.015, 0.3701, 0.4253], ["C", "2i", 0.0558, 0.1808, 0.593], ["C", "2i", 0.0702, 0.7347, 0.9309], ["C", "2i", 0.1337, 0.1744, 0.1313], ["C", "2i", 0.173, 0.4744, 0.3391], ["C", "2i", 0.1994, 0.7329, 0.0231], ["C", "2i", 0.2081, 0.2814, 0.5052], ["C", "2i", 0.2706, 0.1785, 0.2233], ["C", "2i", 0.3452, 0.9781, 0.6544], ["C", "2i", 0.3581, 0.1161, 0.7571], ["C", "2i", 0.3943, 0.633, 0.0591], ["C", "2i", 0.4157, 0.5557, 0.9951], ["C", "2i", 0.4508, 0.0715, 0.2588], ["C", "2i", 0.4535, 0.9917, 0.1975], ["H", "2i", 0.0422, 0.5319, 0.294], ["H", "2i", 0.0535, 0.8648, 0.4416], ["H", "2i", 0.0704, 0.7799, 0.3654], ["H", "2i", 0.0838, 0.6766, 0.6113], ["H", "2i", 0.1196, 0.5923, 0.5348], ["H", "2i", 0.1619, 0.7924, 0.0588], ["H", "2i", 0.2467, 0.2414, 0.2559], ["H", "2i", 0.2797, 0.5179, 0.3752], ["H", "2i", 0.2937, 0.4381, 0.2948], ["H", "2i", 0.3122, 0.3288, 0.5397], ["H", "2i", 0.3392, 0.2419, 0.4653], ["H", "2i", 0.4983, 0.6206, 0.1203], ["O", "2i", 0.2746, 0.9336, 0.5865], ["O", "2i", 0.3013, 0.2081, 0.7851], ["N", "2i", 0.2433, 0.0929, 0.6673], ["S", "2i", 0.1923, 0.6103, 0.8868], ["S", "2i", 0.234, 0.0432, 0.0915]]}}, "notes_on_the_results": {"notes": ["DFT reaches this structure both by itself and after a learned potential has taken the relaxation's first steps. No distortion of lower symmetry was looked for, except any that an order of spins or orbitals brings, so the crystal may be unstable against one.", "Its volume ends 8% smaller than in the measured structure from which it began. The calculation leaves out thermal and zero-point expansion.", "The strongest bonds, judged by their lengths, form separate C₂₈H₂₄O₄N₂S₄ groups, and the shortest contact between those is H–H at 2.21 Å. Between atoms other than H it is O–O at 2.95 Å.", "No moments survive from a start with parallel spins.", "The band gap is indirect, from the zone-boundary point k = (0.5, 0, 0.5) to the zone-boundary point k = (0, 0.5, 0.5). The least direct gap lies at a point near k = (−0.23, 0.04, 0.4). Here k is in the reciprocal axes of the conventional cell.", "In our tests on crystals of molecules, so narrow a gap in r²SCAN+rVV10 was typically 25 to 40% narrower than HSE06's, which may itself be too narrow."]}, "run_times": {"relaxation_and_ground_state": ["The learned potential PET-MAD, first guess at the structure, which DFT may not use (62 atoms): 46 s on 4 vCPUs (AMD EPYC).", "r²SCAN+rVV10 single point, 2 runs (62 atoms, 16 k-points, spin-polarised): 15 s each on 16 vCPUs (Intel Xeon).", "r²SCAN+rVV10 relaxation, 5 runs (62 atoms): from 21 s (16 k-points, 2 steps) to 57 s (16 k-points, 13 steps) on 16 vCPUs (Intel Xeon), summing to 2.7 min.", "r²SCAN+rVV10 single point with band energies, 3 runs (62 atoms, 16 k-points): from 7 s (bands at 15 k-points) to 56 s (bands at 80 k-points) on 16 vCPUs, summing to 90 s.", "Together these used 78 vCPU-minutes."]}}